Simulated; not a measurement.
{"formula": "Na3Zn2RuO6", "space_group": "C2/m", "property": "magnetic ground state among collinear orders", "method": {"name": "r²SCAN", "program": "dft", "known_error": "On insulators without a U in our tests, it told rightly whether a magnet has a net moment or is an antiferromagnet in 124 of 135, missed measured ordered moments by 0.4 μB on average, and gave an order to 9 of 22 that really have none. Its competing phases and elements may have used any of our builds. Put on one zero, their energies agreed within 0.13 meV per atom in nine of ten, but about one magnetic run in fifty ended in another state."}, "notes": ["The moments are spins alone, and a site's is that within a sphere whose radius is about 0.4 of its atom's shortest bond. That holds only a third to three quarters of a 4d or 5d ion's spin.", "A label such as O1 counts that element's sites, in the structure's order."], "caution": "Some of these results are doubtful; see the notes after them.", "values": {"magnetic_order": "antiferromagnetic", "kind_of_order_is_decided_in_this_method": true, "net_moment_μB_per_formula_unit": 0.0, "site_moments_μB": {"Ru": [1.62, -1.62], "O1": [0.08, -0.08], "O2": [0.09, -0.09]}, "list_of_orders": [{"order": "the ground state's order (spins opposed in 2/3 of the Ru–Ru pairs at 5.31 Å, none at 5.58 Å and all at 6.36 Å)", "energy_meV_per_magnetic_atom": -43}, {"order": "spins opposed in 2/3 of the Ru–Ru pairs at 5.31 Å, all at 5.58 Å and none at 6.36 Å", "energy_meV_per_magnetic_atom": -43}, {"order": "spins opposed in 2/3 of the Ru–Ru pairs at 5.31 Å, all at 5.58 Å and all at 6.36 Å", "energy_meV_per_magnetic_atom": -42}, {"order": "spins opposed in 2/3 of the Ru–Ru pairs at 5.31 Å, none at 5.58 Å and none at 6.36 Å", "energy_meV_per_magnetic_atom": -40}, {"order": "parallel spins", "energy_meV_per_magnetic_atom": 0}]}, "structure": {"cell": {"a": 5.318, "b": 9.206, "c": 5.576, "beta": 108.65}, "sites": [["Na", "2a", 0, 0, 0], ["Na", "4g", 0, 0.3283, 0], ["Zn", "4h", 0, 0.1665, 0.5], ["Ru", "2d", 0, 0.5, 0.5], ["O", "4i", 0.2579, 0, 0.704], ["O", "8j", 0.2244, 0.3442, 0.7059]], "relaxed_in": "r²SCAN", "starting_structure": "a calculated one from the Alexandria database"}, "ground_state": {"method": "r²SCAN", "program": "dft", "energy_above_hull_meV_per_atom": 18}, "notes_on_the_results": {"notes": ["By their coarse meshes of k-points, the list's energies can be several meV off.", "Spins are opposed in 2/3 of the Ru–Ru pairs at 5.32 Å and in none at 5.58 Å. The spins form alternating (110) layers, 4.4 Å apart.", "This is the lowest state found from seven collinear starts. The list's distances and energies, per Ru, are from rougher runs with fewer k-points, on the structure relaxed from parallel spins. With the two compared states relaxed and with the full k-points, this state lies 44 meV per Ru below parallel spins. The list leaves out further states, from −2.9 up.", "By our own fit to the orders' energies, the Ru–Ru pairs at 5.31 Å favour opposed spins, yet this order has 1/3 of them parallel. So a non-collinear order, which this search leaves out, is likely to be lower.", "Without a U, the gap in r²SCAN of a compound with moments on an open d shell can be several times too narrow.", "The ground state leaves out spin–orbit coupling, which is strong on Ru, and can change or remove the moments, and with them the order and any gap."]}}